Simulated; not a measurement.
{"formula": "TaBO4", "space_group": "I4_1/amd", "property": "Bader charges", "method": {"name": "r²SCAN, with Bader's analysis of the density", "program": "our DFT code", "known_error": "In our tests on over 100 crystals, our DFT code's and VASP's mean charges of an element differed by 0.01 e in the median, and by about 0.3 e at most, in perchlorates, where our DFT code's match a calculation with all the electrons."}, "notes": ["A Bader charge is not an oxidation state: in a salt it's usually smaller, and in an alloy it also counts how the atoms share the space.", "Our own script averages the atoms' charges, and gives any maximum of the density on a bond between two like atoms of a non-metal or metalloid to those atoms.", "The values leave out spin–orbit coupling.", "The remaining notes are on the crystal's structure and ground state.", "In a wide-gap oxide of Ti, V, Nb, Ta, Mo or W, the gap in r²SCAN is typically 0 to 15% below the measured edge of absorption, by our tests."], "structure": {"origin_choice": 2, "cell": {"a": 6.223, "c": 5.481}, "sites": [["Ta", "4a", 0, 0.75, 0.125], ["B", "4b", 0, 0.25, 0.375], ["O", "16h", 0, 0.0715, 0.1997]], "relaxed_in": "r²SCAN", "starting_structure": "a measured one from the Crystallography Open Database"}, "values": {"mean_charges_e": {"Ta": 3.09, "B": 2.45, "O": -1.39}, "mean_basin_volumes_Å3": {"Ta": 8.3, "B": 1.1, "O": 10.9}}, "ground_state": {"method": "r²SCAN", "program": "our DFT code", "energy_above_hull_meV_per_atom": 0, "magnetic_order": "none"}, "run_times": {"this_property": ["Our DFT code, r²SCAN single point with Bader charges (12 atoms, 7×7×7 k-mesh): 8 s on 4 vCPUs (AMD EPYC)."]}}